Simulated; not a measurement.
{"formula": "Rb4Au2SbP", "space_group": "Amm2", "property": "band gap under pressure", "method": {"name": "r²SCAN+rVV10, from cells of slightly less and more volume with the shape and atoms relaxed, at 0 K", "program": "dft", "known_error": "In our tests of r²SCAN on nine mostly stiff crystals without moments, the gap's dE/d ln V was on average 1.0 eV from the measured one and its dE/dP 7 meV per GPa, though a soft crystal's error per GPa can be many times that."}, "notes": ["The slopes leave out spin–orbit coupling, which can change them.", "The remaining notes are on the crystal's structure and ground state.", "The gap in r²SCAN+rVV10 is typically 20 to 30% too narrow, by our tests."], "caution": "Some of these results are doubtful; see the notes after them.", "values": {"gap_slope_with_pressure_meV_per_GPa": -42.8, "gap_slope_with_log_volume_eV": 0.86, "least_direct_gap_slope_with_log_volume_eV": 0.86, "hydrostatic_bulk_modulus_GPa": 20.1}, "structure": {"cell": {"a": 6.64, "b": 10.563, "c": 7.681}, "sites": [["Rb", "4d", 0, 0.1638, 0], ["Rb", "4e", 0.5, 0.1742, 0.3189], ["Au", "4c", 0.2724, 0, 0.6826], ["Sb", "2a", 0, 0, 0.4281], ["P", "2b", 0.5, 0, 0.923]], "relaxed_in": "r²SCAN+rVV10", "starting_structure": "a calculated one from the Open Quantum Materials Database"}, "ground_state": {"method": "r²SCAN+rVV10", "program": "dft", "energy_above_hull_meV_per_atom": 4, "band_gap_eV": 1.26, "band_gap_with_spin_orbit_eV": 1.18, "magnetic_order": "none"}, "notes_on_the_results": {"notes": ["With 2% less and more volume (steps of 0.02 in ln V), and the shape and atoms relaxed, the pressure changes by +0.42 and −0.38 GPa, which is a bulk modulus of 20.1 GPa. Each 1% of volume changes a by 0.60%, b by 0.36% and c by 0.04%.", "The r²SCAN+rVV10 gap changes by −18 meV when squeezed and by +17 meV when stretched, so dE/d ln V is 0.86 eV and dE/dP is −42.8 meV per GPa.", "The gap stays direct, so the least direct gap has nearly the same slope.", "A slope of under 1 eV in the volume is within the method's error, so even its sign is unsure."]}, "run_times": {"this_property": ["r²SCAN+rVV10 relaxation in a fixed cell, 6 runs (8 atoms, 144 k-points): from 13 s to 27 s (both of those: 4 steps) on 16 vCPUs (Intel Xeon), summing to 2.0 min.", "r²SCAN+rVV10 single point with band energies, 3 runs (8 atoms, 36 k-points, bands at 39 k-points): 20 to 21 s each on 4 vCPUs (Intel Xeon), summing to 62 s.", "Together these used 36 vCPU-minutes."]}}